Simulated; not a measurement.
{"material": "Ca(111) on SiC(11−20) (4H structure)", "family": "metal films on ceramics with which they would react", "design": {"metal": "Ca(111)", "substrate": "4H-SiC(11-20)"}, "interface": "Ca(111) on SiC(11−20) (4H structure)", "metal_structure": "fcc", "model": "A clean film on a clean face, at 0 K. It is strained to a common cell with at least six of its atoms to a layer, and never to a smaller one or a multiple of that, even where the two lattices match, so it usually meets the face at many different sites. The work of adhesion is the work to part them, or twice the metal's surface energy if that is less. The contact angle follows from it by the Young–Dupré equation.", "method": "r²SCAN+rVV10 with PAW at 450 eV, in the DFT code. The learned potential PET-MAD searched for the face's reconstruction and the film's placing, and DFT relaxed the lowest that it found, with the ceramic's lower half held and the film's outer layers rigid. There is no dipole correction. Each material's crystal and surface energy, and an insulator's band edges, were calculated once beforehand, and aren't among this design's timed runs.", "check_against_measurements": {"summary": "This method failed its check. On 45 pairs that would react, changes in the work of adhesion were 1.3 J/m² from those of liquid drops, mostly read at second hand, where 0.45 was allowed and predicting none gives 0.94. Under half of the large changes had the right sign. The drops' works were divided by 0.78, for temperature. A real drop lies on the products of its reaction, while this film lies on the unreacted crystal. The angle was not scored, and the height and any barrier are unchecked.", "properties": {}}, "warnings": ["To fit the cell, the film is strained by over 7% in one direction, far more than a thick film would hold. The work to part is that strained film's, while the metal's surface energy, which sets the contact angle and caps the work of adhesion, is the unstrained one."], "work_of_adhesion_J_per_m2": 1.12, "work_to_part_J_per_m2": 2.43, "work_to_part_before_sides_relax_J_per_m2": 3.0, "work_to_part_by_PET_MAD_J_per_m2": 2.19, "given_back_as_sides_relax_J_per_m2": {"film": 0.13, "ceramic": 0.43}, "contact_angle_degrees": 0, "metal_surface_energy_J_per_m2": 0.56, "ceramic_surface_energy_mean_of_both_faces_J_per_m2": 3.26, "first_layer_above_highest_ceramic_atom_angstrom": 1.9, "first_layer_to_nearest_ceramic_atom": {"Ca–Si": {"least_angstrom": 2.78, "mean_angstrom": 2.97, "film_atoms": 8, "film_atoms_near_the_least": 7, "near_means_within_angstrom": 0.35}, "Ca–C": {"least_angstrom": 2.36, "mean_angstrom": 2.47, "film_atoms": 8, "film_atoms_near_the_least": 8, "near_means_within_angstrom": 0.35}}, "in_the_top_angstrom_of_a_cell_of_the_bare_face": "4 C and 4 Si", "area_angstrom2": 107.2, "film_principal_strains": [0.0833, -0.0718], "angle_as_laid_between_film_shortest_in_plane_bond_and_face_shortest_repeat_degrees": 17.5, "k_mesh": [3, 3, 1], "electron_barrier_with_HSE06_edges_eV": 1.67, "ceramic_HSE06_gap_on_its_mesh_eV": 3.14, "barrier_range_over_the_middle_atoms_eV": 0.25, "barrier_definition": "The bulk's HSE06 conduction edge, lined up on the electrostatic potential at the slab's middle atoms, less the slab's r²SCAN+rVV10 Fermi level. The range is the span of those atoms' line-ups. That span is between single sites of a thin, relaxed slab, and isn't the mean's error. In 173 test designs the innermost atoms alone moved the mean by at most about 0.25 eV.", "bulk_HSE06_and_r2SCAN_edges_seconds_on_16_CPUs": 20, "crystals": ["SiC is indexed in P63mc, with a = 3.075 Å, c = 10.067 Å, as DFT relaxed it. It started from the Materials Project's entry mp-11714, which PET-MAD relaxed first."], "structure_relaxed_by_PET_MAD": {"cell_angstrom": [[0.0, 10.067, 0.0], [-10.651, 0.0, 0.0], [0.0, 0.0, 30.472]], "elements": ["Si", "Si", "Si", "Si", "Si", "Si", "Si", "Si", "C", "C", "C", "C", "C", "C", "C", "C", "Si", "Si", "Si", "Si", "Si", "Si", "Si", "Si", "C", "C", "C", "C", "C", "C", "C", "C", "Si", "Si", "Si", "Si", "Si", "Si", "Si", "Si", "C", "C", "C", "C", "C", "C", "C", "C", "Si", "Si", "Si", "Si", "Si", "Si", "C", "C", "C", "C", "C", "C", "Si", "Si", "C", "C", "Si", "Si", "Si", "Si", "Si", "Si", "Si", "Si", "C", "C", "C", "C", "C", "C", "C", "C", "Si", "Si", "Si", "Si", "C", "C", "C", "C", "Si", "Si", "Si", "Si", "C", "C", "C", "C", "Ca", "Ca", "Ca", "Ca", "Ca", "Ca", "Ca", "Ca", "Ca", "Ca", "Ca", "Ca", "Ca", "Ca", "Ca", "Ca", "Ca", "Ca", "Ca", "Ca", "Ca", "Ca", "Ca", "Ca", "Ca", "Ca", "Ca", "Ca", "Ca", "Ca", "Ca", "Ca"], "positions_angstrom": [[-2.83, 9.962, 5.727], [-8.155, 9.962, 5.727], [-2.493, 4.929, 5.728], [-7.819, 4.929, 5.728], [-1.075, 7.463, 5.771], [-6.4, 7.463, 5.771], [-4.248, 2.43, 5.772], [-9.574, 2.43, 5.772], [-2.655, 8.221, 5.5], [-7.981, 8.221, 5.5], [-2.668, 3.188, 5.5], [-7.993, 3.188, 5.5], [-0.918, 5.729, 5.589], [-6.244, 5.729, 5.589], [-4.405, 0.696, 5.589], [-9.731, 0.696, 5.589], [-5.33, 0.018, 7.027], [-0.004, 0.018, 7.027], [-5.32, 5.052, 7.027], [-10.645, 5.052, 7.027], [-3.543, 7.565, 6.996], [-8.868, 7.565, 6.996], [-1.781, 2.532, 6.996], [-7.107, 2.532, 6.996], [-5.304, 8.208, 7.049], [-10.629, 8.208, 7.049], [-5.346, 3.175, 7.049], [-0.02, 3.175, 7.049], [-3.564, 5.681, 7.034], [-8.89, 5.681, 7.034], [-1.76, 0.648, 7.034], [-7.086, 0.648, 7.034], [-2.663, -0.0, 8.603], [-7.988, -0.0, 8.603], [-2.663, 5.033, 8.603], [-7.988, 5.033, 8.603], [-0.888, 7.549, 8.603], [-6.213, 7.549, 8.603], [-4.438, 2.516, 8.603], [-9.764, 2.516, 8.603], [-2.663, 8.18, 8.603], [-7.988, 8.18, 8.603], [-2.663, 3.146, 8.603], [-7.988, 3.146, 8.603], [-0.888, 5.656, 8.603], [-6.213, 5.656, 8.603], [-4.438, 0.623, 8.603], [-9.764, 0.623, 8.603], [-5.322, 0.004, 10.152], [0.002, 0.0, 10.146], [-5.319, 5.029, 10.142], [-0.01, 5.034, 10.154], [-3.552, 7.542, 10.131], [-8.877, 7.55, 10.13], [-5.325, 8.18, 10.134], [0.002, 8.178, 10.144], [-5.321, 3.142, 10.16], [-0.007, 3.144, 10.132], [-3.546, 5.654, 10.145], [-8.882, 5.658, 10.118], [-1.786, 2.52, 10.147], [-7.089, 2.504, 10.127], [-1.777, 0.63, 10.12], [-7.097, 0.616, 10.144], [-2.673, 0.008, 11.669], [-7.966, 0.007, 11.73], [-2.682, 5.057, 11.739], [-7.987, 5.02, 11.655], [-0.866, 7.563, 11.718], [-6.206, 7.547, 11.694], [-4.473, 2.527, 11.768], [-9.761, 2.488, 11.675], [-2.637, 8.198, 11.657], [-7.971, 8.185, 11.685], [-2.703, 3.173, 11.713], [-8.003, 3.148, 11.643], [-0.909, 5.669, 11.72], [-6.229, 5.662, 11.665], [-4.44, 0.638, 11.704], [-9.733, 0.613, 11.678], [-5.36, 10.011, 13.218], [-0.053, 10.047, 13.181], [-5.334, 5.066, 13.201], [-10.587, 4.908, 13.176], [-5.345, 8.181, 13.178], [-10.628, 8.192, 13.278], [-5.355, 3.183, 13.336], [0.027, 3.096, 13.155], [-3.618, 7.562, 13.11], [-8.98, 7.419, 13.051], [-1.679, 2.444, 13.106], [-7.085, 2.504, 13.116], [-3.573, 5.716, 13.252], [-8.906, 5.634, 13.117], [-1.741, 0.637, 13.098], [-7.083, 0.657, 13.265], [-7.867, 5.067, 15.197], [-6.026, 11.785, 15.531], [-5.248, 7.506, 15.456], [-11.909, 6.881, 14.974], [-10.445, 2.536, 15.431], [-8.499, 9.495, 15.072], [-14.164, 4.018, 15.066], [-13.358, 10.216, 15.214], [-7.291, 8.043, 18.628], [-5.846, 4.332, 18.578], [-4.546, 10.467, 18.694], [-11.152, 9.35, 18.498], [-9.939, 5.472, 18.578], [-8.472, 11.858, 18.634], [-13.79, 6.79, 18.603], [-12.636, 2.952, 18.615], [-6.787, 10.647, 21.768], [-5.456, 6.872, 21.768], [-4.124, 3.097, 21.768], [-10.781, 11.905, 21.768], [-9.45, 8.13, 21.768], [-8.118, 4.355, 21.768], [-13.444, 9.389, 21.768], [-12.112, 5.614, 21.768], [-7.674, 6.452, 24.972], [-6.343, 12.744, 24.972], [-5.012, 8.969, 24.972], [-11.669, 7.711, 24.972], [-10.337, 3.936, 24.972], [-9.006, 10.227, 24.972], [-14.331, 5.194, 24.972], [-13.0, 11.486, 24.972]]}, "structure_relaxed_by_DFT": {"cell_angstrom": [[0.0, 10.067, 0.0], [-10.651, 0.0, 0.0], [0.0, 0.0, 30.472]], "elements": ["Si", "Si", "Si", "Si", "Si", "Si", "Si", "Si", "C", "C", "C", "C", "C", "C", "C", "C", "Si", "Si", "Si", "Si", "Si", "Si", "Si", "Si", "C", "C", "C", "C", "C", "C", "C", "C", "Si", "Si", "Si", "Si", "Si", "Si", "Si", "Si", "C", "C", "C", "C", "C", "C", "C", "C", "Si", "Si", "Si", "Si", "Si", "Si", "C", "C", "C", "C", "C", "C", "Si", "Si", "C", "C", "Si", "Si", "Si", "Si", "Si", "Si", "Si", "Si", "C", "C", "C", "C", "C", "C", "C", "C", "Si", "Si", "Si", "Si", "C", "C", "C", "C", "Si", "Si", "Si", "Si", "C", "C", "C", "C", "Ca", "Ca", "Ca", "Ca", "Ca", "Ca", "Ca", "Ca", "Ca", "Ca", "Ca", "Ca", "Ca", "Ca", "Ca", "Ca", "Ca", "Ca", "Ca", "Ca", "Ca", "Ca", "Ca", "Ca", "Ca", "Ca", "Ca", "Ca", "Ca", "Ca", "Ca", "Ca"], "positions_angstrom": [[-2.83, 9.962, 5.727], [-8.155, 9.962, 5.727], [-2.493, 4.929, 5.728], [-7.819, 4.929, 5.728], [-1.075, 7.463, 5.771], [-6.4, 7.463, 5.771], [-4.248, 2.43, 5.772], [-9.574, 2.43, 5.772], [-2.655, 8.221, 5.5], [-7.981, 8.221, 5.5], [-2.668, 3.188, 5.5], [-7.993, 3.188, 5.5], [-0.918, 5.729, 5.589], [-6.244, 5.729, 5.589], [-4.405, 0.696, 5.589], [-9.731, 0.696, 5.589], [-5.33, 0.018, 7.027], [-0.004, 0.018, 7.027], [-5.32, 5.052, 7.027], [-10.645, 5.052, 7.027], [-3.543, 7.565, 6.996], [-8.868, 7.565, 6.996], [-1.781, 2.532, 6.996], [-7.107, 2.532, 6.996], [-5.304, 8.208, 7.049], [-10.629, 8.208, 7.049], [-5.346, 3.175, 7.049], [-0.02, 3.175, 7.049], [-3.564, 5.681, 7.034], [-8.89, 5.681, 7.034], [-1.76, 0.648, 7.034], [-7.086, 0.648, 7.034], [-2.663, -0.0, 8.603], [-7.988, -0.0, 8.603], [-2.663, 5.033, 8.603], [-7.988, 5.033, 8.603], [-0.888, 7.549, 8.603], [-6.213, 7.549, 8.603], [-4.438, 2.516, 8.603], [-9.764, 2.516, 8.603], [-2.663, 8.18, 8.603], [-7.988, 8.18, 8.603], [-2.663, 3.146, 8.603], [-7.988, 3.146, 8.603], [-0.888, 5.656, 8.603], [-6.213, 5.656, 8.603], [-4.438, 0.623, 8.603], [-9.764, 0.623, 8.603], [-5.32, 0.004, 10.157], [0.003, 0.002, 10.145], [-5.321, 5.033, 10.142], [-0.01, 5.036, 10.151], [-3.551, 7.545, 10.129], [-8.878, 7.552, 10.116], [-5.32, 8.184, 10.133], [0.003, 8.182, 10.138], [-5.324, 3.147, 10.15], [-0.01, 3.148, 10.129], [-3.551, 5.658, 10.133], [-8.884, 5.663, 10.11], [-1.786, 2.519, 10.135], [-7.087, 2.505, 10.109], [-1.776, 0.631, 10.12], [-7.093, 0.621, 10.13], [-2.684, 0.0, 11.665], [-7.974, 0.015, 11.703], [-2.674, 5.056, 11.715], [-7.976, 5.025, 11.64], [-0.876, 7.56, 11.705], [-6.202, 7.549, 11.694], [-4.468, 2.521, 11.745], [-9.757, 2.494, 11.665], [-2.644, 8.194, 11.661], [-7.965, 8.193, 11.671], [-2.702, 3.171, 11.703], [-8.0, 3.153, 11.628], [-0.907, 5.672, 11.699], [-6.224, 5.67, 11.661], [-4.446, 0.638, 11.711], [-9.735, 0.623, 11.667], [-5.354, 10.005, 13.28], [-0.039, 10.046, 13.204], [-5.346, 5.095, 13.239], [-10.611, 4.921, 13.203], [-5.348, 8.164, 13.199], [-10.612, 8.193, 13.245], [-5.355, 3.198, 13.312], [0.023, 3.105, 13.149], [-3.61, 7.536, 13.127], [-9.019, 7.396, 12.972], [-1.652, 2.413, 13.056], [-7.033, 2.467, 13.034], [-3.566, 5.702, 13.199], [-8.924, 5.632, 13.072], [-1.72, 0.628, 13.067], [-7.082, 0.658, 13.209], [-7.82, 5.107, 15.136], [-5.967, 11.876, 15.511], [-5.165, 7.484, 15.502], [-11.801, 6.956, 15.043], [-10.39, 2.466, 15.41], [-8.425, 9.455, 14.994], [-14.039, 4.039, 14.983], [-13.416, 10.199, 15.155], [-7.315, 8.065, 18.56], [-5.788, 4.404, 18.472], [-4.56, 10.456, 18.608], [-11.111, 9.415, 18.392], [-9.937, 5.491, 18.415], [-8.403, 11.903, 18.562], [-13.733, 6.848, 18.593], [-12.669, 2.991, 18.488], [-6.786, 10.632, 21.668], [-5.454, 6.857, 21.668], [-4.123, 3.082, 21.668], [-10.78, 11.891, 21.668], [-9.448, 8.116, 21.668], [-8.117, 4.341, 21.668], [-13.442, 9.374, 21.668], [-12.111, 5.599, 21.668], [-7.673, 6.438, 24.872], [-6.342, 12.73, 24.872], [-5.01, 8.955, 24.872], [-11.667, 7.696, 24.872], [-10.336, 3.921, 24.872], [-9.004, 10.213, 24.872], [-14.33, 5.18, 24.872], [-12.999, 11.471, 24.872]]}, "work_of_adhesion_is_capped": "The calculated work to part is larger than the metal's own work of cohesion, so the work of adhesion is the latter. The work to part is the interface's, and a margin of under about 0.1 J/m² doesn't settle which would break first.", "notes_on_the_results": {"warnings": ["By PET-MAD's energies of known phases, these two would react, by 0.27 eV an atom. This is their contact before any new phase has grown."]}, "run_times": ["search of a film's placings with PET-MAD (128 atoms): 141 s on 16 vCPUs (AMD EPYC).", "r²SCAN+rVV10 relaxation of a slab, 5 runs (32 to 128 atoms): 34 to 360 s each on 16 vCPUs (AMD EPYC).", "r²SCAN+rVV10 levels of a slab (128 atoms): 83 s on 16 vCPUs (AMD EPYC)."]}